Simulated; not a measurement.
{"formula": "Am7O12", "space_group": "R-3", "property": "plasma frequency and Fermi velocity", "method": {"name": "r²SCAN", "program": "The DFT code and BoltzTraP2 26.3.1", "known_error": "In our tests on 28 metals, its plasma frequencies missed the measured ones by 13% in the median and were mostly too high, most of all in the magnets Fe and FeSn, at 1.7 and 2.6 times the measured."}, "notes": ["BoltzTraP2 interpolated the bands from 376 irreducible k-points. The sums over the Fermi surface are at 300 K, without spin–orbit coupling. The plasma frequency is Drude's, unscreened. All electrons are taken to have one mean free path λ, which isn't calculated. Correlations that make electrons heavier are left out.", "In reality an actinide's 5f bands are much changed by spin–orbit coupling and by correlation, which are left out, so these figures are only a rough guide wherever those bands reach the Fermi level.", "These are the figures of the magnetic order that is given, and can change much with that order.", "The remaining notes are on the crystal's structure and ground state.", "Nearly all the compounds of Am from which the hull is built are copies of like elements' compounds, so a missing competing phase is likelier than usual.", "A partly filled 5f shell has several states in r²SCAN, and a calculation can end in one that is up to 0.1 eV per atom above the lowest, with another gap and another ranking of the magnetic orders. In our tests against measurement, r²SCAN bound trivalent americium too weakly, by about 0.8 eV for each Am atom, and tetravalent by 0.4. So it can make americium divalent where it really isn't.", "r²SCAN can give a metal moments that are too large, or that the real one lacks, and can choose the wrong order."], "caution": "The crystal's structure or ground state is in some doubt; see the notes after the results.", "values": {"plasma_frequency_eV": 0.57, "rms_fermi_velocity_1e5_m_per_s": 0.78, "resistivity_times_mean_free_path_1e-16_ohm_m2": 124, "lowest_plasma_frequency_eV": 0.52, "highest_plasma_frequency_eV": 0.67, "resistivity_times_mean_free_path_along_best_axis_1e-16_ohm_m2": 97.9, "resistivity_times_mean_free_path_along_worst_axis_1e-16_ohm_m2": 143, "spin_polarisation_of_current_percent": 100}, "structure": {"cell": {"a": 10.171, "c": 9.513}, "sites": [["Am", "3a", 0, 0, 0], ["Am", "18f", 0.0472, 0.2562, 0.6544], ["O", "18f", 0.0326, 0.2234, 0.3993], ["O", "18f", 0.0416, 0.2119, 0.8933]], "relaxed_in": "r²SCAN", "starting_structure": "a guess, made by putting other elements into another crystal's structure, with its cell estimated from like compounds, by learned potentials and a fit to DFT's volumes"}, "ground_state": {"method": "r²SCAN", "program": "dft", "energy_above_hull_meV_per_atom": 0, "magnetic_order": "ferromagnetic"}, "notes_on_the_results": {"notes": ["The plasma frequency is 0.52 eV in the ab plane and 0.67 along c, with a root mean square of 0.57.", "The resistivity times λ is 143 × 10⁻¹⁶ Ω m² in the ab plane and 97.9 along c, with a harmonic mean of 124.", "The mean plasma frequency is 0.57 eV for the majority spin and 0.00 eV for the minority spin, which add in squares. In these sums the two spins have 0.31 and 0.00 states per eV and atom. With one relaxation time, the current's spin polarisation is 100%, in favour of the majority spin.", "The remaining notes are on the crystal's structure and ground state.", "The ground state's moments on americium are the spins alone, without the orbital moments that spin–orbit coupling brings. The real moments on americium, and their order, may be quite different, or they may vanish.", "r²SCAN puts the filled 5f levels of americium too high and the empty ones too low, which can close a gap, and then makes its magnetic order unreliable. Such salts are usually insulators, so the real crystal may well have a gap.", "Spin–orbit coupling takes the ground state's density of states at the Fermi level from 0.39 to 0.55 per eV per atom. So large a change may come from a sharp peak, and is then unreliable."]}, "run_times": {"this_property": ["r²SCAN single point with band energies, 8 runs (19 atoms, 325 k-points, spin-polarised): from 57 s (bands at 160 k-points) to 3.0 min (bands at 188 k-points) on 16 vCPUs, summing to 16 min.", "BoltzTraP2, band interpolation and Boltzmann transport, 3 runs (19 atoms, 12 bands): from 3 s (50 irreducible k-points) to 4 s (376 irreducible k-points) on 4 vCPUs (AMD EPYC), summing to 11 s.", "Together these used 4.2 vCPU-hours."]}}